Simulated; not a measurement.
{"formula": "Ba2Zn2Ga3", "space_group": "C2/m", "property": "optical response and colour of a metal", "method": {"name": "r²SCAN", "program": "dft", "known_error": "In our tests on 21 metals, its reflectance near 633 nm missed the measured one by 4 percentage points in the median, but by 19 to 28 in copper, TiN and AuAl₂, and in an earlier test by 38 in VN."}, "notes": ["The spectrum is that of independent particles, without local fields or spin–orbit coupling. The free electrons' damping isn't calculated, but taken as 0.1 eV. The transitions between bands are smeared by 0.1 eV, and their lifetimes, which would smooth peaks and dips, are left out.", "A reflectance is a flat surface's at normal incidence, and the colour is that of its mirror reflection in daylight. They and ε are means over polarisations. The film is free-standing and has that mean ε, and the sunlight is AM1.5G. The sphere is far smaller than the wavelength, and a value for a range is a mean over photon energy. The dip is the lowest clear local minimum from 390 to 750 nm, and its place is only rough.", "The lowest plasmon is taken as the first energy at which ε₁ rises through zero with an ε₂ under 2, or under 5 if that zero is sharp. The strongest peak of energy loss can lie far higher. Over 8 eV ε₁ often grazes zero, so the plasmon can be many eV wide, and another zero could have counted. Its energy hasn't been tested against measurement."], "values": {"unscreened_plasma_energy_of_free_electrons_eV": 3.35, "least_unscreened_plasma_energy_over_polarisations_eV": 1.7, "polarisation_of_plasmon_and_onset": "in the direction in which the crystal conducts best", "lowest_plasmon_eV": 10.3, "interband_onset_eV": null, "reflectance_percent": {"450 nm": 51, "550 nm": 48, "633 nm": 50, "650 nm": 50}, "permittivity_at_633_nm": {"ε1": 0.4, "ε2": 15}, "dip_in_reflectance": {"wavelength_nm": 390, "reflectance_percent": 47}, "interband_ε2": {"0.5 eV": 50, "0.75 eV": 30, "1 eV": 25, "1.25 eV": 20, "1.5 eV": 18, "2 eV": 15, "3 eV": 11, "5 eV": 4.8}, "colour_CIELAB": {"L*": 75, "a*": 2, "b*": -1, "C*": 2}, "sunlight_absorbed_by_an_opaque_piece_percent": 46, "daylight_through_a_10_nm_film_percent": 30, "width_of_hyperbolic_range_eV": 0.0, "absorption_of_a_small_sphere_in_water_um2_per_um3": {"400 to 700 nm": 16, "700 to 1350 nm": 6.0}, "mean_interband_ε2_from_800_to_2500_nm": 26}, "structure": {"cell": {"a": 12.691, "b": 4.32, "c": 6.932, "beta": 99.44}, "sites": [["Ba", "4i", 0.3263, 0, 0.2738], ["Zn", "4i", 0.4127, 0, 0.8124], ["Ga", "2a", 0, 0, 0], ["Ga", "4i", 0.0658, 0, 0.3727]], "relaxed_in": "r²SCAN", "starting_structure": "a calculated one from the Alexandria database"}, "ground_state": {"method": "r²SCAN", "program": "dft", "energy_above_hull_meV_per_atom": 87, "magnetic_order": "none"}, "notes_on_the_results": {"notes": ["The free electrons' plasma energy is 3.35 eV (4.4 along b, 3.4 perpendicular to the ab plane and 1.7 along a). The plasmon is given for light polarised in the direction in which the crystal conducts best. With the transitions between bands, the lowest plasmon lies at 10.30 eV, where that polarisation's ε₁ rises through zero and ε₂, with the free electrons' part, is 0.47.", "For light polarised in the direction in which the crystal conducts best, the ε₂ of the transitions between bands is already over 1 at 0.3 eV, the lowest energy that is looked at, so no onset is given. A clear window, in which it stays under 1 just above the plasmon, is looked for only where the plasmon lies under 5 eV.", "At 633 nm, by axis, ε is −4.3 + 17i along b, −2.4 + 18i perpendicular to the ab plane and 7.9 + 12i along a. Depending on the polarisation, the reflectance runs from 39 to 56%, a contrast of 18 points by the unrounded values.", "The absorption of a small sphere of it in water has no strong, clear peak between 0.5 and 5 eV, but rises to 117 μm² per μm³ by 5 eV. The sphere's plasmon needs ε₁ near −3.5 and a small ε₂.", "From 0.54 eV to 4.11 eV, ε₁ is negative for one polarisation and positive for another. But to count as hyperbolic it has to be larger in size than ε₂ in both, and no such range is 0.05 eV wide. Within that stretch it comes nearest at 2.84 eV, where ε is −7.5 + 11i along b and 6.4 + 10i perpendicular to the bc plane."]}, "run_times": {"this_property": ["r²SCAN single point with independent-particle optics (7 atoms, 360 k-points, 180-point k-mesh for the optics, 105 bands, k·p interpolation between the k-points): 2.2 min on 4 vCPUs (AMD EPYC)."]}}